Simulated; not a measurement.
{"formula": "C10H17Br2N3", "space_group": "P2_1", "property": "band gap under pressure", "method": {"name": "r²SCAN+rVV10, from cells of slightly less and more volume with the shape and atoms relaxed, at 0 K", "program": "dft", "known_error": "In our tests of r²SCAN on nine mostly stiff crystals without moments, the gap's dE/d ln V was on average 1.0 eV from the measured one and its dE/dP 7 meV per GPa, though a soft crystal's error per GPa can be many times that."}, "notes": ["Its molecules, chains or layers are only weakly bound to one another, so the modulus, and any slope per GPa, is rough.", "The remaining notes are on the crystal's structure and ground state.", "In a crystal of molecules, the gap in r²SCAN+rVV10 was typically 35 to 45% narrower than by G₀W₀ in our tests."], "caution": "Some of these results are doubtful; see the notes after them.", "structure": {"cell": {"a": 10.422, "b": 6.007, "c": 10.599, "beta": 107.21}, "sites": [["C", "2a", 0.0073, -0.024, 0.1161], ["C", "2a", 0.0329, 0.1727, 0.1914], ["C", "2a", 0.0718, 0.7774, 0.7816], ["C", "2a", 0.12, 0.3918, 0.9256], ["C", "2a", 0.2266, 0.5, 0.8936], ["C", "2a", 0.2792, 0.7717, 0.4376], ["C", "2a", 0.307, 0.8238, 0.7949], ["C", "2a", 0.3397, 0.7518, 0.6708], ["C", "2a", 0.3993, 0.9276, 0.487], ["C", "2a", 0.4452, 0.9019, 0.6389], ["H", "2a", 0.0613, 0.9311, 0.7258], ["H", "2a", 0.0895, 0.8919, 0.0925], ["H", "2a", 0.1331, 0.2412, 0.2273], ["H", "2a", 0.1446, 0.2399, 0.9827], ["H", "2a", 0.1571, 0.6313, 0.544], ["H", "2a", 0.1686, 0.915, 0.55], ["H", "2a", 0.2035, 0.8283, 0.3489], ["H", "2a", 0.2751, 0.9976, 0.7855], ["H", "2a", 0.3087, 0.6015, 0.4231], ["H", "2a", 0.3623, 0.2743, 0.9887], ["H", "2a", 0.3712, 0.5775, 0.6775], ["H", "2a", 0.3667, 0.0979, 0.4595], ["H", "2a", 0.397, 0.8118, 0.8793], ["H", "2a", 0.4292, 0.4658, 0.9016], ["H", "2a", 0.4493, 0.0636, 0.6873], ["H", "2a", 0.4769, 0.8871, 0.4408], ["H", "2a", 0.4564, 0.3244, 0.3226], ["N", "2a", 0.1995, 0.6947, 0.8243], ["N", "2a", 0.2207, 0.7667, 0.5501], ["N", "2a", 0.3495, 0.4147, 0.9318], ["Br", "2a", 0.1231, 0.2701, 0.5739], ["Br", "2a", 0.3614, 0.9659, 0.1334]], "relaxed_in": "r²SCAN+rVV10", "starting_structure": "a measured one from the Crystallography Open Database"}, "values": {"gap_slope_with_pressure_meV_per_GPa": -49.3, "gap_slope_with_log_volume_eV": 0.61, "least_direct_gap_slope_with_log_volume_eV": 0.39, "hydrostatic_bulk_modulus_GPa": 12.3}, "ground_state": {"method": "r²SCAN+rVV10", "program": "dft", "energy_above_hull_meV_per_atom": 139, "band_gap_eV": 3.2, "magnetic_order": "none"}, "notes_on_the_results": {"notes": ["With 2% less and more volume (steps of 0.02 in ln V), and the shape and atoms relaxed, the pressure changes by +0.27 and −0.23 GPa, which is a bulk modulus of 12.3 GPa. Each 1% of volume changes a by 0.22%, b by 0.37% and c by 0.34%, and the angles too.", "The r²SCAN+rVV10 gap changes by −12 meV when squeezed and by +12 meV when stretched, so dE/d ln V is 0.61 eV and dE/dP is −49.3 meV per GPa.", "The least direct gap changes by −8 meV when squeezed and by +8 meV when stretched, so its dE/d ln V is 0.39 eV and its dE/dP is −31.3 meV per GPa.", "A slope of under 1 eV in the volume is within the method's error, so even its sign is unsure.", "The remaining notes are on the crystal's structure and ground state.", "Its volume ends 6% smaller than in the measured structure from which it began. The calculation leaves out thermal and zero-point expansion."]}, "run_times": {"this_property": ["r²SCAN+rVV10 relaxation in a fixed cell, 9 runs (64 atoms, 54 k-points): from 40 s (1 step) to 2.4 min (9 steps) on 16 vCPUs (Intel Xeon), summing to 13 min.", "r²SCAN+rVV10 single point with band energies, 3 runs (64 atoms, bands at 30 k-points): from 18 s (16 k-points) to 34 s (18 k-points) on 16 vCPUs (Intel Xeon), summing to 83 s.", "Together these used 3.8 vCPU-hours."]}}